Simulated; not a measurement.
{"formula": "RhPd2Zn3Ga3", "space_group": "P-62m", "property": "orbital make-up of the electronic states", "method": {"name": "r²SCAN, with Löwdin's projections of the states", "program": "our DFT code", "known_error": "In our tests on 61 crystals, our DFT code and VASP agreed within 0.05 eV on a centre and 1 point on a share nine times in ten, but another choice of orbitals often changes a share by 10 to 60% of itself, and typically moves a centre by 0.1 eV, or by 0.3 for an early metal's d and 0.7 for a metal's p."}, "notes": ["Our DFT code projects the states on free atoms' orbitals, made orthogonal by Löwdin's method, and our own script averages over energy, so counts and shares are approximate.", "A shell's centre is the mean energy of the middle 80% of its filled states, over all its element's atoms, and its marks are the means around their 10% and 90% points. Its count includes its share of the bonds, so a formally empty shell has one too.", "In our tests against measurement (in arXiv:1505.05245 and arXiv:2007.11150), r²SCAN put the d states of Zn and Cd 1.6 to 3.2 eV too high.", "Energies are from the Fermi level, and states are counted down to −12 eV, or −17 for Zn 3d, Ga 4s and Ga 4p. A shell may have gaps between its marks, so its centre is a mean and needn't be a level. Weight in a distant band can pull a mark far out, and the centre too.", "Densities of states are of both spins, and are converged to about 5%, except beside narrow peaks and in dips. Those at the Fermi level are averaged over about 0.1 eV, so beside a steep edge they take in its tail.", "The rest of the states lies in shells that aren't named, such as most elements' outer s, or in no orbital, as between the atoms. Most metals' empty p shells aren't projected on, so their neighbours' counts and shares take in part of that weight."], "values": {"filled_shells": {"Rh 4d": {"electrons_per_atom": 8.4, "centre_eV": -2.93, "lower_mark_eV": -5.2, "upper_mark_eV": -1.4}, "Pd 4d": {"electrons_per_atom": 9.4, "centre_eV": -3.51, "lower_mark_eV": -5.4, "upper_mark_eV": -2.1}, "Zn 3d": {"electrons_per_atom": 10.0, "centre_eV": -7.58, "lower_mark_eV": -7.9, "upper_mark_eV": -7.0}, "Ga 4s": {"electrons_per_atom": 1.3, "centre_eV": -6.82, "lower_mark_eV": -9.7, "upper_mark_eV": -1.6}, "Ga 4p": {"electrons_per_atom": 2.5, "centre_eV": -3.97, "lower_mark_eV": -8.1, "upper_mark_eV": -0.6}}, "states_at_the_fermi_level_per_eV_per_atom": 0.44, "mean_states_per_eV_per_atom_in_ranges_from_the_fermi_level": {"−1.5 to 0 eV": 0.36, "−0.3 to 0 eV": 0.4, "0 to 0.3 eV": 0.32, "0 to 1.5 eV": 0.27}, "shares_at_the_fermi_level_percent": {"Ga 4p": 33, "Pd 4d": 18, "Rh 4d": 17, "Ga 4s": 8, "Zn 3d": 1, "the rest": 23}, "states_at_the_fermi_level_per_eV_per_atom_of_its_element": {"Rh 4d": 0.65, "Pd 4d": 0.34, "Zn 3d": 0.012, "Ga 4s": 0.11, "Ga 4p": 0.44}}, "structure": {"cell": {"a": 7.173, "c": 2.961}, "sites": [["Rh", "1a", 0, 0, 0], ["Pd", "2d", "1/3", "2/3", 0.5], ["Zn", "3f", 0.3792, 0, 0], ["Ga", "3g", 0.7132, 0, 0.5]], "relaxed_in": "r²SCAN", "starting_structure": "a calculated one from the Alexandria database"}, "ground_state": {"method": "r²SCAN", "program": "our DFT code", "energy_above_hull_meV_per_atom": 88, "magnetic_order": "none"}, "notes_on_the_results": {"notes": ["Within 1.5 eV of the Fermi level the density of states, per eV and atom and averaged over about 0.1 eV, is highest (0.46) at −0.05 eV. Within 1.5 eV of the Fermi level it is lowest (0.18) at +0.85 eV."]}, "run_times": {"this_property": ["Our DFT code, r²SCAN single point with density of states (9 atoms, 432 k-points, 2,662-point k-mesh for the density of states): 24 s on 16 vCPUs (AMD EPYC)."]}}